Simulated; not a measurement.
{"property": "adsorption energy", "adsorbate": "Hf(NEtMe)4", "adsorbate_name": "tetrakis(ethylmethylamido)hafnium", "adsorbate_formula": "C12H32HfN4", "surface": "bare Cu(111)", "series": ["Adsorption of compounds of Hf on bare Cu(111), changing the ligands", "Adsorption of the compounds M(NEtMe)4 on bare Cu(111), changing the central atom M", "Adsorption of Hf(NEtMe)4 on the close-packed faces of bare metals, changing the metal", "Adsorption of Hf(NEtMe)4 on the metals, nitrides and oxides that meet in selective deposition, changing the surface"], "definition": "The energy of the slab with one adsorbate, less those of the relaxed clean slab and the free adsorbate, so that a negative one means binding. It has no zero-point, thermal or spin–orbit term.", "method": "Plane-wave PAW DFT, with a dipole correction and Gaussian smearing of 0.2 eV, extrapolated to none. r²SCAN+rVV10 relaxed the slabs at a cutoff of 570 eV with a shifted 2×2 mesh, and their energies are single points with a shifted 3×3 mesh. rev-vdW-DF2 and vdW-DF2 each relaxed the lowest structure and its references again, with no search of its own (so a looser form may be lower in it) and with the slab scaled to its own lattice, at 510 eV (570 for vdW-DF2). The free adsorbate is in a box, at Γ with 0.01 eV of smearing, relaxed from a conformer that the learned potential OrbMol chose. The DFT code's cutoffs are the middle of a smooth edge, and its single points have its search for lower electronic states. The slab's runs have no spin.", "slab": "The slab was cut from the bulk crystal, with 4 atomic layers. The lowest 2 are held at the bulk's places. Its pattern was then repeated in a wider cell. Its cell has 108 Cu, and one adsorbate on one side, which is 0.67 per nm².", "search": "The learned potential PET-MAD with D3 and another learned potential proposed poses from 240 starts and 48 further moves. DFT took a few steps in 10 trials, and went on to relax 3. The search was for the whole molecule, and didn't look for its reactions, whose products may lie much lower. Starts were put in contact, so a barrier may lie between the gas and a structure here.", "known_errors": "Against 16 measured energies of NH₃ and small organic molecules on Cu, Ag, Au and Pt, r²SCAN+rVV10 failed our check. It missed them by 0.22 eV on average (31% of their mean), always binding too strongly, and changes between like cases by 0.22 eV (42%). The other methods' errors in the energies were 11% in rev-vdW-DF2, 34% in vdW-DF2 and 55% in RPBE (4 cases). None of those adsorbates had Hf. Against the RPA on its own structures, on Cu, Ru, Mo and TiN, r²SCAN+rVV10 bound molecules more strongly by 0.42 eV on average (44%, in 38 cases), and atoms and radicals by 0.45 eV (12%, in 17). rev-vdW-DF2 did so by 21% and 13%. In 70 random cases, two searches that were at least as thorough as this one differed by over 0.05 eV in five (by up to 1.2 eV, or about 50%), and in a sixth only one of them found a minimum with the molecule whole. So a lower structure is missed in a few per cent or more. In 25 cases, 1.3 to 2 times the area moved the energy by 0.02 eV on average (1%), and 0.19 at most. On ten metallic faces two more held layers moved CO's and O's energies by 0.06 eV on average (2%), and by 0.13 at most.", "adsorption_energy_eV": {"r²SCAN+rVV10": -1.93, "rev-vdW-DF2": -1.39, "vdW-DF2": -0.92}, "agreement": "The 3 functionals agree on the sign. They span 1.01 eV, or 52% of r²SCAN+rVV10's value.", "log10_of_the_desorption_rate_per_s": {"about": "Only an estimate, which takes the binding energy for the barrier. Its prefactor of 1e16 per second is assumed, and could be off by two or three powers of ten. Each 0.1 eV of error in the energy is about another, and r²SCAN+rVV10 mostly binds too strongly, so the true rate is probably higher, and may lie outside the range. A reaction may come first.", "150 °C": {"r²SCAN+rVV10": -7, "range_over_the_functionals": [-7, 5]}, "300 °C": {"r²SCAN+rVV10": -1, "range_over_the_functionals": [-1, 8]}}, "in_r²SCAN+rVV10": {"geometry": {"about": "A bond here is a distance within 0.4 Å of the sum of two covalent radii, or 0.3 Å with H.", "binding": "Its Hf is bonded to 1 Cu of the surface; 2 of its N are each bonded to 1 Cu of the surface.", "bonds_to_the_surface": {"adsorbate Hf (which had bonds to 4 N) to surface Cu": {"ang": [3.06], "bond_index_ICOBI": [0.13]}, "adsorbate N (which had bonds to 2 C and 1 Hf) to surface Cu": {"ang": [2.18, 2.26], "bond_index_ICOBI": [0.17, 0.15]}}, "height_of_its_lowest_N_over_the_outermost_Cu_ang": 2.44, "its_most_changed_bonds_free_and_adsorbed_ang": {"Hf–N": [[2.047, 2.143], [2.038, 2.122], [2.032, 2.058], [2.05, 2.043]], "C–N": [[1.45, 1.475], [1.451, 1.471], [1.451, 1.471], [1.45, 1.461]], "C–H": [[1.1, 1.09], [1.103, 1.111], [1.104, 1.096], [1.101, 1.094]]}, "largest_move_in_the_slab_but_for_H_ang": {"Cu": 0.31}, "shortest_distance_to_its_periodic_images_ang": 4.9}, "parts_of_the_energy_eV": {"straining_the_slab": 0.36, "straining_the_adsorbate": 1.09, "between_its_periodic_images_without_the_slab": -0.02, "joining_the_two_in_those_shapes": -3.36}, "rVV10's_term_within_the_whole_eV": -1.32, "bader_charges_e": {"net_on_the_adsorbate's_atoms": 0.11, "at_its_closest_bonds_before_and_after": {"adsorbate Hf (which had bonds to 4 N)": [2.41, 2.35], "adsorbate N (which had bonds to 2 C and 1 Hf)": [-1.27, -1.21], "surface Cu": [-0.03, -0.11]}}, "dipole_of_the_free_adsorbate_debye": 0.35, "work_function_clean_and_covered_eV": [4.94, 3.6], "d_band_centre_of_the_clean_site_from_the_fermi_level_eV": {"Cu": -2.6}, "other_relaxed_structures": [{"binding": "Its Hf is bonded to 1 Cu of the surface; 2 of its N are each bonded to 1 Cu of the surface.", "closest_bonds": ["adsorbate Hf (which had bonds to 4 N) to surface Cu, 3.11 Å", "adsorbate N (which had bonds to 2 C and 1 Hf) to surface Cu, 2.23 Å"], "energy_from_the_same_zero_eV": -1.78}, {"binding": "Its H is near enough to the surface's Cu for a long or partial bond.", "closest_bonds": ["adsorbate H (which had bonds to 1 C) to surface Cu, 2.10 Å"], "energy_from_the_same_zero_eV": -1.48}], "structure": {"about": "In Å, from the slab's nearest atom, with z along the outward normal.", "cell_ang": [[13.081, 0.0, 0.0], [-6.541, 11.329, 0.0], [0.0, 0.0, 30.0]], "adsorbate": ["Hf -2.76 2.70 2.92", "C -0.07 0.47 4.26", "C -0.47 0.85 2.84", "N -1.91 0.80 2.53", "C -2.42 -0.53 2.85", "H -0.64 1.05 5.00", "H -0.22 -0.59 4.46", "H 0.99 0.69 4.40", "H 0.08 0.18 2.14", "H -0.10 1.85 2.60", "H -3.45 -0.66 2.48", "H -1.81 -1.30 2.35", "H -2.41 -0.74 3.92", "C -1.42 3.20 6.88", "C -2.60 3.53 5.97", "N -2.90 2.51 4.97", "C -3.44 1.32 5.60", "H -0.50 3.09 6.30", "H -1.58 2.28 7.45", "H -1.27 4.01 7.60", "H -3.49 3.69 6.59", "H -2.39 4.47 5.46", "H -2.70 0.80 6.23", "H -3.78 0.60 4.86", "H -4.30 1.57 6.24", "C 0.72 4.05 3.50", "C -0.42 5.03 3.34", "N -1.73 4.46 3.05", "C -2.70 5.53 3.10", "H 0.96 3.56 2.55", "H 0.50 3.28 4.25", "H 1.62 4.58 3.81", "H -0.51 5.62 4.27", "H -0.16 5.76 2.55", "H -3.72 5.17 2.90", "H -2.50 6.31 2.34", "H -2.71 6.03 4.09", "C -5.93 4.16 4.30", "C -5.78 3.84 2.82", "N -4.86 2.73 2.49", "C -5.50 1.48 2.94", "H -6.62 5.00 4.41", "H -4.97 4.44 4.75", "H -6.34 3.32 4.87", "H -5.46 4.74 2.28", "H -6.78 3.60 2.40", "H -6.45 1.32 2.41", "H -5.70 1.48 4.01", "H -4.87 0.61 2.71"], "nearest_atoms_of_the_slab": ["Cu 0.00 0.00 0.00", "Cu -4.43 2.58 0.36", "Cu -2.19 1.26 0.34", "Cu -2.21 6.35 0.02", "Cu -2.21 -1.27 0.00", "Cu -6.61 1.28 0.01", "Cu -6.62 3.82 0.00", "Cu -4.39 5.09 0.00", "Cu -0.02 5.08 0.02", "Cu -0.02 2.57 0.02", "Cu -4.41 0.02 0.01", "Cu 2.15 3.81 0.04", "Cu -6.58 6.33 0.03", "Cu -2.19 3.82 0.13", "Cu -0.04 7.59 0.05", "Cu -0.03 -2.50 0.04", "Cu 2.15 1.29 0.03", "Cu -4.41 -2.50 0.04", "Cu -4.40 7.59 0.04", "Cu -8.77 2.54 0.04", "Cu 2.16 -1.24 0.05", "Cu -2.22 -3.76 0.04", "Cu -8.77 5.07 0.05", "Cu -2.21 8.84 0.05", "Cu 2.14 6.33 0.05", "Cu -6.58 -1.24 0.04", "Cu -8.76 0.02 0.05"]}}, "as_the_other_functionals_relaxed_it": {"rev-vdW-DF2": {"lattice_longer_by_percent": 1.3, "bond_from_its_Hf_to_Cu_ang": 3.12}, "vdW-DF2": {"lattice_longer_by_percent": 5.4, "binding": "No atom of it is within bonding distance of the surface, and it has no ordinary hydrogen bond.", "distance_from_its_H_to_Cu_ang": 2.45}}, "orbital_levels_from_the_vacuum_eV": {"about": "An empty level within 1.2 eV of the vacuum is left out.", "r²SCAN+rVV10": {"free_adsorbate": {"highest_filled": -4.68}}}, "runs_below": "They are those on the slab with its adsorbate, and any that ran out of memory. The references' had like inputs, and are left out with their warnings. The first steps were stopped after six on purpose, which the DFT code can call a failure.", "run_times": ["relaxations with a learned potential, and not DFT (157 atoms): 69 s on one shared H100.", "search for poses with the learned potential PET-MAD-S 1.6.0 and D3 (157 atoms): 3,082 s on 16 vCPUs (AMD EPYC).", "run in the DFT code that needed more memory, 8 runs: 149 to 221 s each on 8 vCPUs (AMD EPYC).", "r²SCAN+rVV10 first steps from several poses in the DFT code, 3 runs (157 atoms): 945 to 1,817 s each on 16 vCPUs (AMD EPYC).", "r²SCAN+rVV10 relaxation, 3 runs (157 atoms): 456 to 785 s each on 16 vCPUs (AMD EPYC).", "r²SCAN+rVV10 single point, 3 runs (157 atoms): 474 to 943 s each on 16 vCPUs (AMD EPYC).", "rev-vdW-DF2 relaxation (157 atoms): 959 s on 16 vCPUs (AMD EPYC).", "rev-vdW-DF2 single point (157 atoms): 72 s on 32 vCPUs (AMD EPYC).", "vdW-DF2 relaxation (157 atoms): 1,502 s on 16 vCPUs (AMD EPYC).", "vdW-DF2 single point (157 atoms): 106 s on 32 vCPUs (AMD EPYC)."]}